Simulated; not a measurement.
{"material": "amorphous La₄₅Si₃₅Sc₂₀ oxide", "family": "silicate, aluminate and oxynitride glasses", "design": {"Al": 0, "Mg": 0, "Sr": 0, "La": 45, "Y": 0, "Sc": 20, "Ta": 0, "Ti": 0, "nitrogen": 0}, "nominal_atomic_percent": {"La": 16.82, "Si": 13.08, "Sc": 7.48, "O": 62.62}, "method": "A learned potential (a NEP fitted to r²SCAN) cooled 16 melts of about 400 atoms from 3590 K at 7 K/ps in LAMMPS. Anions were kept from pairing in the melts, and any percentage of N in the name is of the anions. The densities and neighbours are the potential's, at 300 K, over the 16 that stayed amorphous. The mean coordination counts the anions around a cation, which lie within 3.2 Å of La, 2.75 Å of Sc and 2.1 Å of Si. The neighbours are counted in the same way. The rest are means over small cells, which the potential quenched faster. r²SCAN in the DFT code relaxed the atoms without spin, in a cell whose volume the potential had set, and HSE06 was run on the result. A gap lies between a cell's highest filled and lowest empty levels at Γ, so tail and defect states count. The formation energy is from the elements' crystals and O₂ and N₂ molecules, with no correction. The quench is many orders of magnitude faster than any real melt's, and the glass has no hydrogen or pores, so a deposited film may be denser or lighter. This composition may crystallise or unmix when it is really melted.", "check_against_measurements": {"summary": "This method's density was compared with 56 measurements on bulk silicate, aluminate and oxynitride glasses, of which 23 were new after the potential's last refit. It was 4% low on average and 11% low at worst, in the only glass with Ta, and a change between two glasses was off by 3.7% (root mean square). Only one glass had Ti, and every one with nitrogen also had Mg, Sr, Sc, Y or La. The number density is the same quantity over the known mean mass, so it has the same errors. No deposited film was compared, and nor was any gap, formation energy or coordination number.", "properties": {"density": {"bar": "met", "least_change_taken_as_resolved": "8%"}, "number density": {"bar": "met", "least_change_taken_as_resolved": "8%"}}}, "density_g_per_cm3": {"mean": 4.674, "standard_error": 0.014}, "atoms_per_nm3": {"mean": 69.651, "standard_error": 0.173}, "mean_coordination": {"mean": 5.889, "standard_error": 0.013}, "formation_energy_ev_per_atom": {"mean": -3.471, "standard_error": 0.005}, "r2scan_gap_ev": {"mean": 4.497, "standard_error": 0.071}, "hse06_gap_ev": {"mean": 5.662, "standard_error": 0.079}, "each_glass_density_g_per_cm3": [4.734, 4.596, 4.666, 4.662, 4.718, 4.689, 4.615, 4.622, 4.571, 4.698, 4.763, 4.745, 4.717, 4.669, 4.667, 4.659], "neighbours": {"La": {"O": {"number": 7.425, "distance_angstrom": 2.577}}, "Sc": {"O": {"number": 5.737, "distance_angstrom": 2.144}}, "Si": {"O": {"number": 4.001, "distance_angstrom": 1.639}}}, "small_cells": {"asked": 6, "relaxed": 6, "with_hse06": 6, "whose_relaxation_ended_early": 0, "with_crystalline_order": 0}, "run_times": ["a learned potential's quench at 7 K/ps in LAMMPS, 4 melts to a run, 4 runs (396 to 404 atoms): 3,531 to 3,586 s each on 4 vCPUs (AMD EPYC).", "a learned potential's quench of 6 small cells in LAMMPS (83 atoms): 245 s on 4 vCPUs (AMD EPYC).", "r²SCAN relaxation, 6 runs (80 to 83 atoms): 42 to 220 s each on 16 vCPUs (AMD EPYC, Intel Xeon).", "r²SCAN single point, 6 runs (80 to 83 atoms): 8 to 19 s each on 16 vCPUs (AMD EPYC, Intel Xeon).", "HSE06 single point, 6 runs (80 to 83 atoms): 63 to 253 s each on 16 vCPUs (AMD EPYC, Intel Xeon)."]}